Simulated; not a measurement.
{"material": "amorphous Zn₀.₉Zr₀.₁O₁.₁ on GaN", "family": "amorphous insulators on GaN and silicon carbide", "design": {"channel": "GaN", "host": "Zn", "guest": "Zr", "share": 0.1, "nitrogen": 0}, "what": "one periodic stack of amorphous Zn₀.₉Zr₀.₁O₁.₁ and GaN(0001), with two interfaces", "formula": "Ga120Zn60Zr7H18N120O83", "method": "Quenched from the melt with the learned potential PET-MAD, and partly relaxed in r²SCAN with the channel's inner planes held. The barriers use this stack's line-up, HSE06 edges for the channel, and dielectric-dependent PBE0 edges for the vibrating glass. The channel is two mirrored halves, whose backs are capped with hydrogen and face each other across a gap.", "check_against_measurements": {"summary": "Barriers for holes were compared with 18 photoemission values from three groups, mostly of simple oxides on GaN. A change of insulator within one group's values was 0.63 eV off, against 1.03 eV for predicting no change, but among the metal oxides alone it was hardly better than predicting no change. Barriers for electrons failed the same check (1.6 eV off, no better than no change), and oxynitrides, the interface's own dipole and the other properties are unchecked.", "properties": {"barrier for holes": {"bar": "missed, with an error in a change of 0.63 eV, where 0.5 was allowed and predicting no change gives 1.03", "least_change_taken_as_resolved": "0.65 eV"}}, "failed": {"barrier for electrons": "an error in a change of 1.63 eV, against a bar of 0.50 and 1.60 for predicting no change"}}, "known_limit": "Against 12 measured cases on GaN and SiC, ten of this method's conduction edges were within about 0.8 eV, as often high as low. MgO's was about 3 eV too low, and that of an oxide of Al and Ti 1.5 eV too high. So a change in the barrier for electrons between insulators was no better than predicting none.", "caveats": ["By our own rule, a cell is partly crystallised if its cations' strongest Bragg peak is over half a perfect crystal's. Glassy ones have 0.15 to 0.4 of it, and some lie between.", "The hybrid's gaps of these glasses can miss those of real films by about 2 eV either way. Silica's is 9.9 eV against a measured 8.9 (Afanas'ev and Stesmans, 2000), and MgO's barriers on GaN are 2.3 eV for holes and 0.1 for electrons, against a measured 1.2 and 2.8 (Supardan and colleagues, 2019)."], "against_photoemission": "This very pair wasn't compared. In the check's ZnO on GaN, the barrier for holes is 0.71 eV below one group's measured value. This design may miss by another amount.", "quench_ps": 14.4, "partly_crystallised": false, "strongest_bragg_peak_of_the_cations": 0.213, "barriers_ev": {"electrons": -0.596, "holes": 0.762}, "r2scan_gap_at_one_k_point_ev": 1.551, "largest_force_left_ev_angstrom": 0.091, "structure_from_learned_potential": {"lattice_angstrom": [[9.567, 5.524, 0.0], [-9.567, 5.524, 0.0], [0.0, 0.0, 49.531]], "sites_fractional": [["Ga", 0.0018, 0.4985, 0.565], ["Ga", 0.1645, 0.8291, 0.5672], ["Ga", 0.9991, 0.9963, 0.5677], ["Ga", 0.1634, 0.3298, 0.5657], ["Ga", 0.3349, 0.6663, 0.567], ["Ga", 0.3329, 0.1599, 0.5666], ["Ga", 0.4964, 0.4958, 0.5653], ["Ga", 0.6687, 0.8338, 0.5668], ["Ga", 0.5023, 0.9986, 0.5644], ["Ga", 0.667, 0.3318, 0.5653], ["Ga", 0.831, 0.6647, 0.5673], ["Ga", 0.8341, 0.1669, 0.5669], ["N", 0.1697, 0.6669, 0.5536], ["N", 0.3304, 0.9944, 0.5533], ["N", 0.1667, 0.163, 0.5542], ["N", 0.3307, 0.4987, 0.5536], ["N", 0.5001, 0.8299, 0.5533], ["N", 0.4974, 0.3288, 0.5534], ["N", 0.6648, 0.6635, 0.5536], ["N", 0.8355, 0.0002, 0.554], ["N", 0.6685, 0.1661, 0.5528], ["N", 0.834, 0.5, 0.5535], ["N", 0.999, 0.8305, 0.5542], ["N", 1.0, 0.3319, 0.5525], ["Ga", 0.1677, 0.6673, 0.5142], ["Ga", 0.3324, 0.9991, 0.514], ["Ga", 0.1665, 0.1658, 0.5145], ["Ga", 0.3328, 0.5002, 0.5141], ["Ga", 0.5, 0.8323, 0.514], ["Ga", 0.4994, 0.3325, 0.514], ["Ga", 0.6668, 0.6665, 0.5143], ["Ga", 0.8339, 0.0003, 0.5145], ["Ga", 0.6677, 0.1669, 0.5138], ["Ga", 0.8335, 0.5005, 0.5141], ["Ga", 0.9999, 0.8331, 0.5146], ["Ga", 0.9997, 0.3328, 0.5137], ["N", 0.0, 0.5, 0.5011], ["N", 0.1667, 0.8333, 0.5011], ["N", 0.0, 0.0, 0.5011], ["N", 0.1667, 0.3333, 0.5011], ["N", 0.3333, 0.6667, 0.5011], ["N", 0.3333, 0.1667, 0.5011], ["N", 0.5, 0.5, 0.5011], ["N", 0.6667, 0.8333, 0.5011], ["N", 0.5, 0.0, 0.5011], ["N", 0.6667, 0.3333, 0.5011], ["N", 0.8333, 0.6667, 0.5011], ["N", 0.8333, 0.1667, 0.5011], ["Ga", 0.0, 0.5, 0.4616], ["Ga", 0.1667, 0.8333, 0.4616], ["Ga", 0.0, 0.0, 0.4616], ["Ga", 0.1667, 0.3333, 0.4616], ["Ga", 0.3333, 0.6667, 0.4616], ["Ga", 0.3333, 0.1667, 0.4616], ["Ga", 0.5, 0.5, 0.4616], ["Ga", 0.6667, 0.8333, 0.4616], ["Ga", 0.5, 0.0, 0.4616], ["Ga", 0.6667, 0.3333, 0.4616], ["Ga", 0.8333, 0.6667, 0.4616], ["Ga", 0.8333, 0.1667, 0.4616], ["N", 0.1667, 0.6667, 0.4487], ["N", 0.3333, 1.0, 0.4487], ["N", 0.1667, 0.1667, 0.4487], ["N", 0.3333, 0.5, 0.4487], ["N", 0.5, 0.8333, 0.4487], ["N", 0.5, 0.3333, 0.4487], ["N", 0.6667, 0.6667, 0.4487], ["N", 0.8333, 1.0, 0.4487], ["N", 0.6667, 0.1667, 0.4487], ["N", 0.8333, 0.5, 0.4487], ["N", 0.0, 0.8333, 0.4487], ["N", 1.0, 0.3333, 0.4487], ["Ga", 0.1667, 0.6667, 0.4092], ["Ga", 0.3333, 1.0, 0.4092], ["Ga", 0.1667, 0.1667, 0.4092], ["Ga", 0.3333, 0.5, 0.4092], ["Ga", 0.5, 0.8333, 0.4092], ["Ga", 0.5, 0.3333, 0.4092], ["Ga", 0.6667, 0.6667, 0.4092], ["Ga", 0.8333, 1.0, 0.4092], ["Ga", 0.6667, 0.1667, 0.4092], ["Ga", 0.8333, 0.5, 0.4092], ["Ga", 0.0, 0.8333, 0.4092], ["Ga", 1.0, 0.3333, 0.4092], ["N", 0.0, 0.5, 0.3962], ["N", 0.1667, 0.8333, 0.3962], ["N", 0.0, 0.0, 0.3962], ["N", 0.1667, 0.3333, 0.3962], ["N", 0.3333, 0.6667, 0.3962], ["N", 0.3333, 0.1667, 0.3962], ["N", 0.5, 0.5, 0.3962], ["N", 0.6667, 0.8333, 0.3962], ["N", 0.5, 0.0, 0.3962], ["N", 0.6667, 0.3333, 0.3962], ["N", 0.8333, 0.6667, 0.3962], ["N", 0.8333, 0.1667, 0.3962], ["Ga", 0.0, 0.5, 0.3567], ["Ga", 0.1667, 0.8333, 0.3567], ["Ga", 0.0, 0.0, 0.3567], ["Ga", 0.1667, 0.3333, 0.3567], ["Ga", 0.3333, 0.6667, 0.3567], ["Ga", 0.3333, 0.1667, 0.3567], ["Ga", 0.5, 0.5, 0.3567], ["Ga", 0.6667, 0.8333, 0.3567], ["Ga", 0.5, 0.0, 0.3567], ["Ga", 0.6667, 0.3333, 0.3567], ["Ga", 0.8333, 0.6667, 0.3567], ["Ga", 0.8333, 0.1667, 0.3567], ["N", 0.1667, 0.6667, 0.3438], ["N", 0.3333, 1.0, 0.3438], ["N", 0.1667, 0.1667, 0.3438], ["N", 0.3333, 0.5, 0.3438], ["N", 0.5, 0.8333, 0.3438], ["N", 0.5, 0.3333, 0.3438], ["N", 0.6667, 0.6667, 0.3438], ["N", 0.8333, 1.0, 0.3438], ["N", 0.6667, 0.1667, 0.3438], ["N", 0.8333, 0.5, 0.3438], ["N", 0.0, 0.8333, 0.3438], ["N", 1.0, 0.3333, 0.3438], ["H", 0.3333, 1.0, 0.3232], ["H", 0.1667, 0.1667, 0.3232], ["H", 0.3333, 0.5, 0.3232], ["H", 0.5, 0.8333, 0.3232], ["H", 0.6667, 0.6667, 0.3232], ["H", 0.6667, 0.1667, 0.3232], ["H", 0.8333, 0.5, 0.3232], ["H", 0.0, 0.8333, 0.3232], ["H", 1.0, 0.3333, 0.3232], ["Ga", 0.0029, 0.5018, 0.9989], ["Ga", 0.1622, 0.8326, 0.0], ["Ga", 0.9982, 1.0, 0.0005], ["Ga", 0.1676, 0.3357, 0.0019], ["Ga", 0.3339, 0.6718, 0.9994], ["Ga", 0.3342, 0.1719, 0.9991], ["Ga", 0.4984, 0.5029, 0.0006], ["Ga", 0.6674, 0.8345, 0.0013], ["Ga", 0.4976, 0.0009, 0.9991], ["Ga", 0.667, 0.3379, 0.9983], ["Ga", 0.8322, 0.667, 0.0004], ["Ga", 0.8288, 0.1656, 0.0006], ["N", 0.1663, 0.6684, 0.013], ["N", 0.3326, 0.0027, 0.0121], ["N", 0.1665, 0.1673, 0.013], ["N", 0.3323, 0.504, 0.0133], ["N", 0.5003, 0.8373, 0.0128], ["N", 0.5009, 0.3364, 0.0127], ["N", 0.6662, 0.6668, 0.0136], ["N", 0.8327, 0.0015, 0.0136], ["N", 0.6629, 0.1683, 0.0122], ["N", 0.8355, 0.5013, 0.0123], ["N", 0.9963, 0.8338, 0.0134], ["N", 0.998, 0.3331, 0.0129], ["Ga", 0.1665, 0.6667, 0.0521], ["Ga", 0.3335, 0.0005, 0.0518], ["Ga", 0.167, 0.1664, 0.0525], ["Ga", 0.3337, 0.5011, 0.0525], ["Ga", 0.4998, 0.834, 0.0522], ["Ga", 0.5006, 0.3336, 0.052], ["Ga", 0.6669, 0.6665, 0.0526], ["Ga", 0.8335, 0.0003, 0.0527], ["Ga", 0.6658, 0.1669, 0.0519], ["Ga", 0.8337, 0.4999, 0.0519], ["Ga", 0.9995, 0.8332, 0.0525], ["Ga", 0.9995, 0.3336, 0.0524], ["N", 0.0, 0.5, 0.0654], ["N", 0.1667, 0.8333, 0.0654], ["N", 0.0, 0.0, 0.0654], ["N", 0.1667, 0.3333, 0.0654], ["N", 0.3333, 0.6667, 0.0654], ["N", 0.3333, 0.1667, 0.0654], ["N", 0.5, 0.5, 0.0654], ["N", 0.6667, 0.8333, 0.0654], ["N", 0.5, 0.0, 0.0654], ["N", 0.6667, 0.3333, 0.0654], ["N", 0.8333, 0.6667, 0.0654], ["N", 0.8333, 0.1667, 0.0654], ["Ga", 0.0, 0.5, 0.1049], ["Ga", 0.1667, 0.8333, 0.1049], ["Ga", 0.0, 0.0, 0.1049], ["Ga", 0.1667, 0.3333, 0.1049], ["Ga", 0.3333, 0.6667, 0.1049], ["Ga", 0.3333, 0.1667, 0.1049], ["Ga", 0.5, 0.5, 0.1049], ["Ga", 0.6667, 0.8333, 0.1049], ["Ga", 0.5, 0.0, 0.1049], ["Ga", 0.6667, 0.3333, 0.1049], ["Ga", 0.8333, 0.6667, 0.1049], ["Ga", 0.8333, 0.1667, 0.1049], ["N", 0.1667, 0.6667, 0.1178], ["N", 0.3333, 1.0, 0.1178], ["N", 0.1667, 0.1667, 0.1178], ["N", 0.3333, 0.5, 0.1178], ["N", 0.5, 0.8333, 0.1178], ["N", 0.5, 0.3333, 0.1178], ["N", 0.6667, 0.6667, 0.1178], ["N", 0.8333, 1.0, 0.1178], ["N", 0.6667, 0.1667, 0.1178], ["N", 0.8333, 0.5, 0.1178], ["N", 0.0, 0.8333, 0.1178], ["N", 1.0, 0.3333, 0.1178], ["Ga", 0.1667, 0.6667, 0.1573], ["Ga", 0.3333, 1.0, 0.1573], ["Ga", 0.1667, 0.1667, 0.1573], ["Ga", 0.3333, 0.5, 0.1573], ["Ga", 0.5, 0.8333, 0.1573], ["Ga", 0.5, 0.3333, 0.1573], ["Ga", 0.6667, 0.6667, 0.1573], ["Ga", 0.8333, 1.0, 0.1573], ["Ga", 0.6667, 0.1667, 0.1573], ["Ga", 0.8333, 0.5, 0.1573], ["Ga", 0.0, 0.8333, 0.1573], ["Ga", 1.0, 0.3333, 0.1573], ["N", 0.0, 0.5, 0.1702], ["N", 0.1667, 0.8333, 0.1702], ["N", 0.0, 0.0, 0.1702], ["N", 0.1667, 0.3333, 0.1702], ["N", 0.3333, 0.6667, 0.1702], ["N", 0.3333, 0.1667, 0.1702], ["N", 0.5, 0.5, 0.1702], ["N", 0.6667, 0.8333, 0.1702], ["N", 0.5, 0.0, 0.1702], ["N", 0.6667, 0.3333, 0.1702], ["N", 0.8333, 0.6667, 0.1702], ["N", 0.8333, 0.1667, 0.1702], ["Ga", 0.0, 0.5, 0.2097], ["Ga", 0.1667, 0.8333, 0.2097], ["Ga", 0.0, 0.0, 0.2097], ["Ga", 0.1667, 0.3333, 0.2097], ["Ga", 0.3333, 0.6667, 0.2097], ["Ga", 0.3333, 0.1667, 0.2097], ["Ga", 0.5, 0.5, 0.2097], ["Ga", 0.6667, 0.8333, 0.2097], ["Ga", 0.5, 0.0, 0.2097], ["Ga", 0.6667, 0.3333, 0.2097], ["Ga", 0.8333, 0.6667, 0.2097], ["Ga", 0.8333, 0.1667, 0.2097], ["N", 0.1667, 0.6667, 0.2227], ["N", 0.3333, 1.0, 0.2227], ["N", 0.1667, 0.1667, 0.2227], ["N", 0.3333, 0.5, 0.2227], ["N", 0.5, 0.8333, 0.2227], ["N", 0.5, 0.3333, 0.2227], ["N", 0.6667, 0.6667, 0.2227], ["N", 0.8333, 1.0, 0.2227], ["N", 0.6667, 0.1667, 0.2227], ["N", 0.8333, 0.5, 0.2227], ["N", 0.0, 0.8333, 0.2227], ["N", 1.0, 0.3333, 0.2227], ["H", 0.3333, 1.0, 0.2433], ["H", 0.1667, 0.1667, 0.2433], ["H", 0.3333, 0.5, 0.2433], ["H", 0.5, 0.8333, 0.2433], ["H", 0.6667, 0.6667, 0.2433], ["H", 0.6667, 0.1667, 0.2433], ["H", 0.8333, 0.5, 0.2433], ["H", 0.0, 0.8333, 0.2433], ["H", 1.0, 0.3333, 0.2433], ["O", 0.2687, 0.6911, 0.8826], ["Zn", 0.9748, 0.7745, 0.8325], ["Zn", 0.8571, 0.5063, 0.9465], ["Zn", 0.9849, 0.4532, 0.6776], ["O", 0.0132, 0.5051, 0.6022], ["O", 0.3798, 0.9754, 0.649], ["O", 0.9883, 0.0063, 0.9629], ["O", 0.4027, 0.4299, 0.6926], ["Zn", 0.3667, 0.2402, 0.6722], ["Zn", 0.2141, 0.3637, 0.6775], ["Zr", 0.6681, 0.6759, 0.94], ["Zn", 0.5325, 0.9571, 0.7862], ["O", 0.5256, 0.334, 0.6466], ["Zn", 0.1638, 0.4905, 0.6205], ["O", 0.3428, 0.1881, 0.9616], ["Zn", 0.1468, 0.4268, 0.7614], ["O", 0.5953, 0.3952, 0.859], ["Zr", 0.5154, 0.1499, 0.6276], ["O", 0.1068, 0.5776, 0.7635], ["O", 0.8812, 0.4924, 0.6479], ["O", 0.398, 0.1348, 0.6987], ["Zn", 0.836, 0.1027, 0.7773], ["Zn", 0.7456, 0.8591, 0.8875], ["Zn", 0.0044, 0.8557, 0.944], ["Zr", 0.1058, 0.1499, 0.8295], ["Zn", 0.6697, 0.1752, 0.9469], ["O", 0.6076, 0.0008, 0.6976], ["O", 0.121, 0.1624, 0.7027], ["O", 0.4984, 0.0026, 0.6011], ["Zn", 0.163, 0.6356, 0.7242], ["Zn", 0.0588, 0.0873, 0.7641], ["Zn", 0.3963, 0.3365, 0.858], ["O", 0.0152, 0.5028, 0.9615], ["Zn", 0.8201, 0.5114, 0.725], ["Zn", 0.2284, 0.6963, 0.7957], ["O", 0.988, 0.592, 0.7034], ["Zn", 0.3199, 0.3094, 0.6183], ["O", 0.687, 0.2018, 0.6512], ["Zn", 0.5975, 0.8836, 0.7279], ["Zn", 0.7605, 0.088, 0.8378], ["Zn", 0.7109, 0.5631, 0.7891], ["O", 0.1542, 0.1915, 0.918], ["O", 0.1514, 0.8485, 0.9638], ["Zn", 0.1273, 0.3263, 0.8939], ["O", 0.4307, 0.0541, 0.7835], ["O", 0.8254, 0.6615, 0.605], ["Zr", 0.3629, 0.351, 0.9359], ["Zn", 0.5624, 0.2198, 0.7673], ["O", 0.6516, 0.2059, 0.9083], ["Zn", 0.3843, 0.5269, 0.7249], ["Zn", 0.5129, 0.6674, 0.6192], ["Zn", 0.7203, 0.1741, 0.7222], ["O", 0.8263, 0.6644, 0.9624], ["Zn", 0.1564, 0.979, 0.6246], ["Zn", 0.5269, 0.3157, 0.718], ["O", 0.6638, 0.3306, 0.6026], ["Zn", 0.097, 0.7815, 0.6843], ["O", 0.1308, 0.448, 0.6577], ["O", 0.2104, 0.2112, 0.6503], ["O", 0.0563, 0.8831, 0.6588], ["O", 0.4779, 0.4835, 0.603], ["Zn", 0.7068, 0.3772, 0.6674], ["O", 0.5739, 0.3664, 0.7943], ["O", 0.1866, 0.467, 0.7192], ["Zn", 0.4038, 0.6347, 0.8946], ["O", 0.2776, 0.4725, 0.917], ["O", 0.4128, 0.7623, 0.7888], ["Zr", 0.001, 0.1778, 0.9447], ["O", 0.7735, 0.7354, 0.8621], ["O", 0.4943, 0.0015, 0.9597], ["O", 0.9995, 0.9902, 0.6055], ["O", 0.1692, 0.3357, 0.9638], ["O", 0.9673, 0.9437, 0.8259], ["O", 0.6848, 0.3457, 0.9611], ["Zn", 0.2717, 0.4888, 0.8391], ["O", 0.6653, 0.8305, 0.6033], ["Zn", 0.2417, 0.1035, 0.7229], ["O", 0.3332, 0.1446, 0.6048], ["O", 0.1052, 0.3131, 0.8562], ["O", 0.8394, 0.6214, 0.7576], ["O", 0.8538, 0.5721, 0.8152], ["O", 0.1215, 0.9578, 0.7477], ["Zn", 0.0399, 0.0431, 0.6715], ["O", 0.5406, 0.7001, 0.7366], ["O", 0.8778, 0.2598, 0.6962], ["O", 0.6725, 0.0452, 0.753], ["Zn", 0.5056, 0.8334, 0.9465], ["O", 0.1432, 0.5429, 0.8245], ["O", 0.9522, 0.2618, 0.9133], ["O", 0.8504, 0.8062, 0.9164], ["O", 0.5616, 0.5017, 0.9162], ["O", 0.1975, 0.9391, 0.9152], ["O", 0.495, 0.5086, 0.9635], ["Zn", 0.6059, 0.6229, 0.8444], ["O", 0.428, 0.5395, 0.8621], ["Zn", 0.9746, 0.6082, 0.7836], ["O", 0.3364, 0.6857, 0.9623], ["O", 0.3439, 0.4686, 0.7673], ["Zn", 0.8385, 0.3403, 0.62], ["Zn", 0.2115, 0.8066, 0.8966], ["Zn", 0.7904, 0.1834, 0.8907], ["Zn", 0.3398, 0.8389, 0.6198], ["Zn", 0.0256, 0.2584, 0.7165], ["O", 0.6329, 0.6698, 0.8045], ["Zr", 0.6239, 0.3682, 0.8989], ["Zn", 0.5811, 0.5531, 0.6767], ["O", 0.8223, 0.1547, 0.9631], ["Zr", 0.3761, 0.3223, 0.7848], ["O", 0.9672, 0.1983, 0.8103], ["O", 0.3902, 0.2533, 0.747], ["O", 0.6943, 0.9825, 0.8065], ["Zn", 0.7239, 0.396, 0.8326], ["O", 0.2571, 0.8051, 0.703], ["Zn", 0.9801, 0.6477, 0.6211], ["O", 0.1181, 0.7916, 0.8008], ["O", 0.311, 0.3534, 0.821], ["O", 0.6886, 0.3157, 0.7385], ["Zn", 0.1856, 0.5216, 0.9466], ["O", 0.8767, 0.0278, 0.6523], ["Zn", 0.7883, 0.8693, 0.8069], ["Zn", 0.2317, 0.9659, 0.7819], ["Zn", 0.8117, 0.8466, 0.6277], ["O", 0.3382, 0.6675, 0.6066], ["O", 0.8511, 0.1892, 0.6035], ["O", 0.1598, 0.3245, 0.6034], ["O", 0.645, 0.662, 0.646], ["O", 0.7948, 0.2801, 0.8456], ["Zn", 0.1307, 0.6403, 0.8545], ["Zn", 0.9302, 0.8155, 0.7543], ["O", 0.1987, 0.1305, 0.7927], ["O", 0.8653, 0.9302, 0.7693], ["Zn", 0.4172, 0.9676, 0.6883], ["O", 0.6735, 0.4696, 0.6971], ["Zn", 0.8782, 0.69, 0.8885], ["O", 0.7804, 0.0297, 0.8721], ["Zn", 0.7627, 0.0944, 0.6698], ["Zn", 0.9863, 0.1525, 0.6207], ["Zn", 0.5033, 0.6685, 0.7759], ["O", 0.0132, 0.2303, 0.7553], ["Zn", 0.9815, 0.3526, 0.8326], ["O", 0.8224, 0.5187, 0.9081], ["Zn", 0.6519, 0.5033, 0.6209], ["Zn", 0.224, 0.0942, 0.895], ["O", 0.6568, 0.8176, 0.9644], ["O", 0.2354, 0.1486, 0.8587], ["Zn", 0.3176, 0.006, 0.9485], ["O", 0.1579, 0.8161, 0.6057], ["O", 0.0465, 0.7417, 0.8665], ["O", 0.5724, 0.7698, 0.9134], ["O", 0.4121, 0.2505, 0.9064]]}, "structure_after_r2scan": {"lattice_angstrom": [[9.567, 5.524, 0.0], [-9.567, 5.524, 0.0], [0.0, 0.0, 49.531]], "sites_fractional": [["Ga", 0.001, 0.4978, 0.5646], ["Ga", 0.1644, 0.8285, 0.5672], ["Ga", 0.9984, 0.9956, 0.5677], ["Ga", 0.1635, 0.3301, 0.5661], ["Ga", 0.3359, 0.6676, 0.5667], ["Ga", 0.3317, 0.1604, 0.5679], ["Ga", 0.4959, 0.4958, 0.5659], ["Ga", 0.669, 0.8351, 0.5668], ["Ga", 0.5022, 0.0004, 0.5647], ["Ga", 0.6664, 0.331, 0.5657], ["Ga", 0.8303, 0.6638, 0.5672], ["Ga", 0.8337, 0.1669, 0.5669], ["N", 0.1696, 0.6668, 0.5535], ["N", 0.3298, 0.9958, 0.5537], ["N", 0.1667, 0.1632, 0.5546], ["N", 0.3306, 0.4987, 0.5538], ["N", 0.5009, 0.8321, 0.5534], ["N", 0.4964, 0.3284, 0.554], ["N", 0.6642, 0.6637, 0.5539], ["N", 0.8358, 0.0006, 0.5539], ["N", 0.6686, 0.1665, 0.5528], ["N", 0.8331, 0.4991, 0.5534], ["N", 0.9987, 0.83, 0.5543], ["N", 0.0003, 0.3314, 0.5526], ["Ga", 0.1676, 0.6673, 0.514], ["Ga", 0.3323, 0.9996, 0.5142], ["Ga", 0.1667, 0.1659, 0.5147], ["Ga", 0.3328, 0.5, 0.5141], ["Ga", 0.5003, 0.8329, 0.514], ["Ga", 0.4991, 0.3323, 0.5143], ["Ga", 0.6667, 0.6665, 0.5144], ["Ga", 0.8339, 0.0004, 0.5145], ["Ga", 0.6676, 0.167, 0.5138], ["Ga", 0.8331, 0.5002, 0.514], ["Ga", 0.9998, 0.833, 0.5146], ["Ga", 0.9999, 0.3327, 0.5137], ["N", 0.0, 0.5, 0.5011], ["N", 0.1667, 0.8333, 0.5011], ["N", 0.0, 0.0, 0.5011], ["N", 0.1667, 0.3333, 0.5011], ["N", 0.3333, 0.6667, 0.5011], ["N", 0.3333, 0.1667, 0.5011], ["N", 0.5, 0.5, 0.5011], ["N", 0.6667, 0.8333, 0.5011], ["N", 0.5, 0.0, 0.5011], ["N", 0.6667, 0.3333, 0.5011], ["N", 0.8333, 0.6667, 0.5011], ["N", 0.8333, 0.1667, 0.5011], ["Ga", 0.0, 0.5, 0.4616], ["Ga", 0.1667, 0.8333, 0.4616], ["Ga", 0.0, 0.0, 0.4616], ["Ga", 0.1667, 0.3333, 0.4616], ["Ga", 0.3333, 0.6667, 0.4616], ["Ga", 0.3333, 0.1667, 0.4616], ["Ga", 0.5, 0.5, 0.4616], ["Ga", 0.6667, 0.8333, 0.4616], ["Ga", 0.5, 0.0, 0.4616], ["Ga", 0.6667, 0.3333, 0.4616], ["Ga", 0.8333, 0.6667, 0.4616], ["Ga", 0.8333, 0.1667, 0.4616], ["N", 0.1667, 0.6667, 0.4487], ["N", 0.3333, 1.0, 0.4487], ["N", 0.1667, 0.1667, 0.4487], ["N", 0.3333, 0.5, 0.4487], ["N", 0.5, 0.8333, 0.4487], ["N", 0.5, 0.3333, 0.4487], ["N", 0.6667, 0.6667, 0.4487], ["N", 0.8333, 1.0, 0.4487], ["N", 0.6667, 0.1667, 0.4487], ["N", 0.8333, 0.5, 0.4487], ["N", 0.0, 0.8333, 0.4487], ["N", 1.0, 0.3333, 0.4487], ["Ga", 0.1667, 0.6667, 0.4092], ["Ga", 0.3333, 1.0, 0.4092], ["Ga", 0.1667, 0.1667, 0.4092], ["Ga", 0.3333, 0.5, 0.4092], ["Ga", 0.5, 0.8333, 0.4092], ["Ga", 0.5, 0.3333, 0.4092], ["Ga", 0.6667, 0.6667, 0.4092], ["Ga", 0.8333, 1.0, 0.4092], ["Ga", 0.6667, 0.1667, 0.4092], ["Ga", 0.8333, 0.5, 0.4092], ["Ga", 0.0, 0.8333, 0.4092], ["Ga", 1.0, 0.3333, 0.4092], ["N", 0.0, 0.5, 0.3962], ["N", 0.1667, 0.8333, 0.3962], ["N", 0.0, 0.0, 0.3962], ["N", 0.1667, 0.3333, 0.3962], ["N", 0.3333, 0.6667, 0.3962], ["N", 0.3333, 0.1667, 0.3962], ["N", 0.5, 0.5, 0.3962], ["N", 0.6667, 0.8333, 0.3962], ["N", 0.5, 0.0, 0.3962], ["N", 0.6667, 0.3333, 0.3962], ["N", 0.8333, 0.6667, 0.3962], ["N", 0.8333, 0.1667, 0.3962], ["Ga", 0.0, 0.5, 0.3567], ["Ga", 0.1667, 0.8333, 0.3567], ["Ga", 0.0, 0.0, 0.3567], ["Ga", 0.1667, 0.3333, 0.3567], ["Ga", 0.3333, 0.6667, 0.3567], ["Ga", 0.3333, 0.1667, 0.3567], ["Ga", 0.5, 0.5, 0.3567], ["Ga", 0.6667, 0.8333, 0.3567], ["Ga", 0.5, 0.0, 0.3567], ["Ga", 0.6667, 0.3333, 0.3567], ["Ga", 0.8333, 0.6667, 0.3567], ["Ga", 0.8333, 0.1667, 0.3567], ["N", 0.1667, 0.6667, 0.3438], ["N", 0.3333, 1.0, 0.3438], ["N", 0.1667, 0.1667, 0.3438], ["N", 0.3333, 0.5, 0.3438], ["N", 0.5, 0.8333, 0.3438], ["N", 0.5, 0.3333, 0.3438], ["N", 0.6667, 0.6667, 0.3438], ["N", 0.8333, 1.0, 0.3438], ["N", 0.6667, 0.1667, 0.3438], ["N", 0.8333, 0.5, 0.3438], ["N", 0.0, 0.8333, 0.3438], ["N", 1.0, 0.3333, 0.3438], ["H", 0.3333, 1.0, 0.3232], ["H", 0.1667, 0.1667, 0.3232], ["H", 0.3333, 0.5, 0.3232], ["H", 0.5, 0.8333, 0.3232], ["H", 0.6667, 0.6667, 0.3232], ["H", 0.6667, 0.1667, 0.3232], ["H", 0.8333, 0.5, 0.3232], ["H", 0.0, 0.8333, 0.3232], ["H", 1.0, 0.3333, 0.3232], ["Ga", 0.0046, 0.5024, 0.9988], ["Ga", 0.1637, 0.8339, 0.9999], ["Ga", 0.9995, 0.0009, 0.0004], ["Ga", 0.1686, 0.3357, 0.0016], ["Ga", 0.3351, 0.6723, 0.9993], ["Ga", 0.3363, 0.1728, 0.9987], ["Ga", 0.4994, 0.5031, 0.0003], ["Ga", 0.6687, 0.8348, 0.0014], ["Ga", 0.4999, 0.0014, 0.9989], ["Ga", 0.6694, 0.3384, 0.9985], ["Ga", 0.8335, 0.667, 0.0006], ["Ga", 0.8313, 0.1665, 0.0003], ["N", 0.1679, 0.6695, 0.0128], ["N", 0.3347, 0.0039, 0.0118], ["N", 0.1686, 0.1679, 0.0128], ["N", 0.3334, 0.5042, 0.0131], ["N", 0.5016, 0.8375, 0.0128], ["N", 0.5026, 0.337, 0.0125], ["N", 0.6672, 0.6668, 0.0135], ["N", 0.8341, 0.0022, 0.0135], ["N", 0.6652, 0.1685, 0.0121], ["N", 0.8374, 0.5019, 0.0125], ["N", 0.9977, 0.8346, 0.0133], ["N", 0.9997, 0.3338, 0.0128], ["Ga", 0.1667, 0.6668, 0.052], ["Ga", 0.3338, 0.0008, 0.0517], ["Ga", 0.1673, 0.1666, 0.0523], ["Ga", 0.3336, 0.5011, 0.0524], ["Ga", 0.4998, 0.8341, 0.0522], ["Ga", 0.5006, 0.3336, 0.0519], ["Ga", 0.6669, 0.6664, 0.0526], ["Ga", 0.8337, 0.0005, 0.0526], ["Ga", 0.6661, 0.1669, 0.0518], ["Ga", 0.8341, 0.5, 0.0519], ["Ga", 0.9996, 0.8334, 0.0524], ["Ga", 0.9997, 0.3337, 0.0522], ["N", 0.0, 0.5, 0.0654], ["N", 0.1667, 0.8333, 0.0654], ["N", 0.0, 0.0, 0.0654], ["N", 0.1667, 0.3333, 0.0654], ["N", 0.3333, 0.6667, 0.0654], ["N", 0.3333, 0.1667, 0.0654], ["N", 0.5, 0.5, 0.0654], ["N", 0.6667, 0.8333, 0.0654], ["N", 0.5, 0.0, 0.0654], ["N", 0.6667, 0.3333, 0.0654], ["N", 0.8333, 0.6667, 0.0654], ["N", 0.8333, 0.1667, 0.0654], ["Ga", 0.0, 0.5, 0.1049], ["Ga", 0.1667, 0.8333, 0.1049], ["Ga", 0.0, 0.0, 0.1049], ["Ga", 0.1667, 0.3333, 0.1049], ["Ga", 0.3333, 0.6667, 0.1049], ["Ga", 0.3333, 0.1667, 0.1049], ["Ga", 0.5, 0.5, 0.1049], ["Ga", 0.6667, 0.8333, 0.1049], ["Ga", 0.5, 0.0, 0.1049], ["Ga", 0.6667, 0.3333, 0.1049], ["Ga", 0.8333, 0.6667, 0.1049], ["Ga", 0.8333, 0.1667, 0.1049], ["N", 0.1667, 0.6667, 0.1178], ["N", 0.3333, 1.0, 0.1178], ["N", 0.1667, 0.1667, 0.1178], ["N", 0.3333, 0.5, 0.1178], ["N", 0.5, 0.8333, 0.1178], ["N", 0.5, 0.3333, 0.1178], ["N", 0.6667, 0.6667, 0.1178], ["N", 0.8333, 1.0, 0.1178], ["N", 0.6667, 0.1667, 0.1178], ["N", 0.8333, 0.5, 0.1178], ["N", 0.0, 0.8333, 0.1178], ["N", 1.0, 0.3333, 0.1178], ["Ga", 0.1667, 0.6667, 0.1573], ["Ga", 0.3333, 1.0, 0.1573], ["Ga", 0.1667, 0.1667, 0.1573], ["Ga", 0.3333, 0.5, 0.1573], ["Ga", 0.5, 0.8333, 0.1573], ["Ga", 0.5, 0.3333, 0.1573], ["Ga", 0.6667, 0.6667, 0.1573], ["Ga", 0.8333, 1.0, 0.1573], ["Ga", 0.6667, 0.1667, 0.1573], ["Ga", 0.8333, 0.5, 0.1573], ["Ga", 0.0, 0.8333, 0.1573], ["Ga", 1.0, 0.3333, 0.1573], ["N", 0.0, 0.5, 0.1702], ["N", 0.1667, 0.8333, 0.1702], ["N", 0.0, 0.0, 0.1702], ["N", 0.1667, 0.3333, 0.1702], ["N", 0.3333, 0.6667, 0.1702], ["N", 0.3333, 0.1667, 0.1702], ["N", 0.5, 0.5, 0.1702], ["N", 0.6667, 0.8333, 0.1702], ["N", 0.5, 0.0, 0.1702], ["N", 0.6667, 0.3333, 0.1702], ["N", 0.8333, 0.6667, 0.1702], ["N", 0.8333, 0.1667, 0.1702], ["Ga", 0.0, 0.5, 0.2097], ["Ga", 0.1667, 0.8333, 0.2097], ["Ga", 0.0, 0.0, 0.2097], ["Ga", 0.1667, 0.3333, 0.2097], ["Ga", 0.3333, 0.6667, 0.2097], ["Ga", 0.3333, 0.1667, 0.2097], ["Ga", 0.5, 0.5, 0.2097], ["Ga", 0.6667, 0.8333, 0.2097], ["Ga", 0.5, 0.0, 0.2097], ["Ga", 0.6667, 0.3333, 0.2097], ["Ga", 0.8333, 0.6667, 0.2097], ["Ga", 0.8333, 0.1667, 0.2097], ["N", 0.1667, 0.6667, 0.2227], ["N", 0.3333, 1.0, 0.2227], ["N", 0.1667, 0.1667, 0.2227], ["N", 0.3333, 0.5, 0.2227], ["N", 0.5, 0.8333, 0.2227], ["N", 0.5, 0.3333, 0.2227], ["N", 0.6667, 0.6667, 0.2227], ["N", 0.8333, 1.0, 0.2227], ["N", 0.6667, 0.1667, 0.2227], ["N", 0.8333, 0.5, 0.2227], ["N", 0.0, 0.8333, 0.2227], ["N", 1.0, 0.3333, 0.2227], ["H", 0.3333, 1.0, 0.2433], ["H", 0.1667, 0.1667, 0.2433], ["H", 0.3333, 0.5, 0.2433], ["H", 0.5, 0.8333, 0.2433], ["H", 0.6667, 0.6667, 0.2433], ["H", 0.6667, 0.1667, 0.2433], ["H", 0.8333, 0.5, 0.2433], ["H", 0.0, 0.8333, 0.2433], ["H", 1.0, 0.3333, 0.2433], ["O", 0.2774, 0.689, 0.8826], ["Zn", 0.9916, 0.7743, 0.832], ["Zn", 0.8604, 0.5059, 0.9461], ["Zn", 0.9984, 0.4722, 0.6769], ["O", 0.011, 0.5008, 0.6017], ["O", 0.3892, 0.9712, 0.6499], ["O", 0.9909, 0.0081, 0.9629], ["O", 0.4269, 0.4644, 0.693], ["Zn", 0.3784, 0.2722, 0.6757], ["Zn", 0.2542, 0.4399, 0.6773], ["Zr", 0.6722, 0.676, 0.9402], ["Zn", 0.527, 0.9376, 0.7959], ["O", 0.5299, 0.3401, 0.6472], ["Zn", 0.1678, 0.4969, 0.6194], ["O", 0.3496, 0.1911, 0.9609], ["Zn", 0.169, 0.4345, 0.7608], ["O", 0.6087, 0.404, 0.8571], ["Zr", 0.5128, 0.1505, 0.6291], ["O", 0.1341, 0.589, 0.7634], ["O", 0.8825, 0.4922, 0.6478], ["O", 0.4182, 0.1498, 0.6964], ["Zn", 0.8548, 0.1098, 0.7777], ["Zn", 0.7519, 0.8565, 0.8875], ["Zn", 0.0065, 0.8562, 0.9443], ["Zr", 0.1224, 0.1479, 0.8271], ["Zn", 0.6738, 0.1761, 0.9463], ["O", 0.6309, 0.0176, 0.6994], ["O", 0.1155, 0.1331, 0.7095], ["O", 0.4957, 0.0094, 0.6012], ["Zn", 0.182, 0.6508, 0.7242], ["Zn", 0.0771, 0.0926, 0.757], ["Zn", 0.3994, 0.3307, 0.8592], ["O", 0.019, 0.5042, 0.9614], ["Zn", 0.8391, 0.522, 0.7244], ["Zn", 0.2395, 0.6949, 0.7976], ["O", 0.0089, 0.6118, 0.7032], ["Zn", 0.3191, 0.3144, 0.621], ["O", 0.6885, 0.2028, 0.6518], ["Zn", 0.6136, 0.912, 0.7327], ["Zn", 0.7858, 0.0799, 0.8376], ["Zn", 0.7235, 0.5508, 0.7889], ["O", 0.1584, 0.1875, 0.9176], ["O", 0.1549, 0.8533, 0.9638], ["Zn", 0.1342, 0.3235, 0.893], ["O", 0.4429, 0.039, 0.7842], ["O", 0.8253, 0.6566, 0.6047], ["Zr", 0.3689, 0.3512, 0.9349], ["Zn", 0.5951, 0.1992, 0.7675], ["O", 0.6549, 0.2087, 0.908], ["Zn", 0.4096, 0.5477, 0.7268], ["Zn", 0.518, 0.6716, 0.6189], ["Zn", 0.7603, 0.1981, 0.7216], ["O", 0.8285, 0.6634, 0.9626], ["Zn", 0.1521, 0.9723, 0.6241], ["Zn", 0.5478, 0.3141, 0.7196], ["O", 0.6617, 0.327, 0.603], ["Zn", 0.1232, 0.8059, 0.6851], ["O", 0.1663, 0.5152, 0.6572], ["O", 0.2216, 0.2585, 0.6562], ["O", 0.0779, 0.9063, 0.6603], ["O", 0.4787, 0.4853, 0.6037], ["Zn", 0.7094, 0.3781, 0.6676], ["O", 0.5918, 0.3506, 0.7934], ["O", 0.2081, 0.4815, 0.7174], ["Zn", 0.4119, 0.6303, 0.8934], ["O", 0.2835, 0.4705, 0.9169], ["O", 0.4225, 0.7406, 0.8022], ["Zr", 0.0041, 0.1779, 0.9437], ["O", 0.7828, 0.7354, 0.8625], ["O", 0.4987, 0.0011, 0.9597], ["O", 0.9989, 0.9901, 0.6057], ["O", 0.1693, 0.334, 0.9635], ["O", 0.9808, 0.9403, 0.824], ["O", 0.6903, 0.3455, 0.9615], ["Zn", 0.2895, 0.4903, 0.8365], ["O", 0.669, 0.8366, 0.6034], ["Zn", 0.2628, 0.0867, 0.7222], ["O", 0.3277, 0.1473, 0.6069], ["O", 0.1241, 0.3094, 0.8553], ["O", 0.8547, 0.6244, 0.7577], ["O", 0.8696, 0.5646, 0.8147], ["O", 0.1366, 0.9467, 0.7473], ["Zn", 0.0597, 0.0668, 0.6731], ["O", 0.5402, 0.7266, 0.7417], ["O", 0.9093, 0.2769, 0.6944], ["O", 0.6976, 0.083, 0.7547], ["Zn", 0.5083, 0.8312, 0.9461], ["O", 0.1479, 0.5345, 0.8249], ["O", 0.9582, 0.2634, 0.9119], ["O", 0.8568, 0.8043, 0.9167], ["O", 0.5734, 0.4994, 0.917], ["O", 0.2149, 0.9435, 0.9142], ["O", 0.4963, 0.5085, 0.9632], ["Zn", 0.6196, 0.6081, 0.8445], ["O", 0.4378, 0.5346, 0.8615], ["Zn", 0.9915, 0.6104, 0.783], ["O", 0.3388, 0.6852, 0.9623], ["O", 0.3664, 0.4698, 0.7662], ["Zn", 0.8362, 0.3382, 0.62], ["Zn", 0.225, 0.8102, 0.8954], ["Zn", 0.7967, 0.1924, 0.8887], ["Zn", 0.3434, 0.8392, 0.6202], ["Zn", 0.0573, 0.2704, 0.7151], ["O", 0.6518, 0.6631, 0.8042], ["Zr", 0.6335, 0.3721, 0.8973], ["Zn", 0.6095, 0.5706, 0.6771], ["O", 0.8276, 0.1566, 0.9627], ["Zr", 0.3962, 0.3173, 0.7836], ["O", 0.9703, 0.1908, 0.8116], ["O", 0.4027, 0.2418, 0.7465], ["O", 0.7069, 0.9745, 0.8062], ["Zn", 0.7332, 0.3868, 0.8317], ["O", 0.2788, 0.8283, 0.7054], ["Zn", 0.9799, 0.6431, 0.6204], ["O", 0.133, 0.7915, 0.8012], ["O", 0.3274, 0.3509, 0.8193], ["O", 0.7119, 0.3271, 0.7383], ["Zn", 0.1892, 0.5214, 0.946], ["O", 0.8912, 0.0388, 0.653], ["Zn", 0.8037, 0.864, 0.8045], ["Zn", 0.2435, 0.9655, 0.7815], ["Zn", 0.8136, 0.8574, 0.6288], ["O", 0.344, 0.6722, 0.6059], ["O", 0.8485, 0.1864, 0.6036], ["O", 0.1598, 0.3259, 0.6041], ["O", 0.6549, 0.6751, 0.646], ["O", 0.8043, 0.2736, 0.8472], ["Zn", 0.1388, 0.6335, 0.8549], ["Zn", 0.9417, 0.8179, 0.754], ["O", 0.2105, 0.1313, 0.7896], ["O", 0.8815, 0.9398, 0.7668], ["Zn", 0.4424, 0.98, 0.6886], ["O", 0.6855, 0.4754, 0.6977], ["Zn", 0.8889, 0.6916, 0.8883], ["O", 0.7811, 0.0264, 0.8734], ["Zn", 0.7768, 0.1057, 0.67], ["Zn", 0.9874, 0.1547, 0.6203], ["Zn", 0.5114, 0.6681, 0.7798], ["O", 0.0317, 0.2427, 0.7548], ["Zn", 0.9924, 0.3482, 0.8342], ["O", 0.8311, 0.5176, 0.9074], ["Zn", 0.6527, 0.5033, 0.6208], ["Zn", 0.2277, 0.0923, 0.8937], ["O", 0.6594, 0.8171, 0.9646], ["O", 0.242, 0.1364, 0.8564], ["Zn", 0.3232, 0.0066, 0.9482], ["O", 0.1582, 0.8137, 0.6058], ["O", 0.0572, 0.7391, 0.8664], ["O", 0.5768, 0.7648, 0.9135], ["O", 0.4149, 0.2624, 0.9018]]}, "definitions": "The barrier for holes is the channel's valence edge less the insulator's, and that for electrons is the insulator's conduction edge less the channel's. By our own rule, the glass's valence edge passes over one filled level for every 20 anions, which in oxides usually puts it 0.2 to 0.7 eV under the highest, and with nitrogen can put it further. Its conduction edge passes over up to as many empty levels that are spread over fewer than ten atoms.", "run_times": ["r²SCAN and HSE06 on the channel's crystal (4 atoms): 11 s on 16 vCPUs (Intel Xeon).", "melt, quench and vibrations of the glass with PET-MAD, 6 runs (134 atoms): 2,871 to 3,085 s each on 4 vCPUs (AMD EPYC).", "r²SCAN relaxation of the glass in the DFT code, 6 runs (134 atoms): 192 to 820 s each on 16 vCPUs (AMD EPYC, Intel Xeon).", "levels of the glass in the DFT code, once with HSE06 and twice with dielectric-dependent PBE0, 6 runs (134 atoms): 472 to 1,155 s each on 16 vCPUs (AMD EPYC, Intel Xeon).", "melt and quench of the insulator on the channel with PET-MAD, 10 runs (318 atoms): 826 to 4,331 s each on 16 vCPUs (AMD EPYC, Intel Xeon).", "r²SCAN relaxation of the stack in the DFT code, 10 runs (408 atoms): 367 to 699 s each on 16 vCPUs (AMD EPYC, Intel Xeon)."]}